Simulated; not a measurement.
{"formula": "Tl2BaNp3O12", "space_group": "C2/m", "property": "Mössbauer parameters", "of": {"nucleus": "237Np"}, "method": {"name": "r²SCAN", "program": "dft", "known_error": "In our tests its isomer shifts missed 6 measured ones by 6 mm/s on average, of a range of 92."}, "notes": ["The parameters are for atoms at rest. They are calculated with harder PAW data than usual. Velocities are for the γ ray of 59.54 keV. They are calculated without the U, on the structure and in the magnetic order that r²SCAN+U gave. The coupling is eQVzz, for the ground level's tabulated quadrupole moment Q of +3886 mb (Stone, IAEA, INDC(NDS)-0833, 2021). A site's number counts its element's sites in the structure's order.", "The isomer shift is against NpAl₂, from the density at the nucleus by a straight line that is fitted to the measured shifts of 6 sites. So few sites, of which only one is in a metal, make the known error itself unsure. The one of Np(VI) was missed by 16 mm/s when it was left out of the fit. We haven't compared this nucleus's calculated couplings with measured ones.", "Spin–orbit coupling is left out, which can move the gradients at and beside Tl and Np. In our tests it moved some heavy elements' by next to nothing, and Bi's in Bi₂Se₃ by over half.", "The gradients are those of the magnetic state, whose order, uneven filling of the orbitals or slight distortion can give a site a gradient or an asymmetry that the structure's symmetry forbids.", "The remaining notes are on the crystal's structure and ground state.", "The ground state's moments on neptunium are the spins alone, without the orbital moments that spin–orbit coupling brings. The real moments on neptunium, and their order, may be quite different, or they may vanish.", "With spin–orbit coupling a gap in r²SCAN+U is usually too narrow, so it needn't be nearer the real one than the gap without.", "r²SCAN+U can choose the wrong magnetic order, or give one to a crystal that really has none.", "With a U, an order of the f orbitals can distort a crystal far more than it really does."], "caution": "The crystal's structure or ground state is in some doubt; see the notes after the results.", "structure": {"cell": {"a": 12.302, "b": 8.078, "c": 7.336, "beta": 118.43}, "sites": [["Tl", "4i", 0.3777, 0, 0.5984], ["Ba", "2a", 0, 0, 0], ["Np", "2c", 0, 0, 0.5], ["Np", "4e", 0.25, 0.25, 0], ["O", "4i", 0.1324, 0, 0.4473], ["O", "4i", 0.2609, 0, 0.1044], ["O", "8j", 0.0831, 0.1864, 0.746], ["O", "8j", 0.1624, 0.2945, 0.1388]], "relaxed_in": "r²SCAN+U (U = 1 eV on Np)", "starting_structure": "a calculated one from the Alexandria database"}, "values": {"sites": {"Np1": {"isomer_shift_mm_per_s": -58, "quadrupole_coupling_mm_per_s": null}, "Np2": {"isomer_shift_mm_per_s": -81, "quadrupole_coupling_mm_per_s": null}}, "mean_isomer_shift_mm_per_s": -73}, "ground_state": {"method": "r²SCAN+U", "program": "dft", "energy_above_hull_meV_per_atom": 102, "magnetic_order": "ferromagnetic", "kind_of_order_is_decided_in_this_method": false}, "notes_on_the_results": {"notes": ["At Np1 the calculation gives a quadrupole coupling eQVzz of +146.56 mm/s, from Vzz = +74.9 towards a neighbouring O and η = 0.34, with Vzz in 10²¹ V/m².", "At Np2 the calculation gives a quadrupole coupling eQVzz of +190.51 mm/s, from Vzz = +97.4 towards a neighbouring O and η = 0.23, with Vzz in 10²¹ V/m².", "No quadrupole coupling is given as a value, since the f shell may be partly filled, and this calculation can't be relied on for which of its orbitals are filled.", "No hyperfine field is given, since at Np it usually comes mostly from the 5f electrons' orbital moment, which needs spin–orbit coupling.", "The remaining notes are on the crystal's structure and ground state.", "The crystal's relaxation began in space group R-3m with 18 atoms in the primitive cell, and didn't keep that symmetry.", "The magnetic order is undecided, since the lowest states are too close to rank with confidence. The spins lie 7.3 Å or more apart and hardly couple, so they would be paramagnetic at all but the lowest temperatures.", "The electrons with a U may settle in several states, and this is the lowest that a search found in this cell."]}, "run_times": {"this_property": ["r²SCAN single point (18 atoms, 3×3×3 k-mesh, spin-polarised): 48 s on 4 vCPUs (Intel Xeon).", "r²SCAN single point (18 atoms, 5×5×5 k-mesh, spin-polarised): 61 s on 16 vCPUs (Intel Xeon).", "r²SCAN single point with electric field gradients (18 atoms, 5×5×5 k-mesh, spin-polarised, 800 eV cutoff): 2.0 min on 16 vCPUs (Intel Xeon).", "Together these used 51 vCPU-minutes."]}}